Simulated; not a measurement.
{"formula": "Co2Rh5Pt5", "space_group": "C2/m", "property": "relaxed structure and formation energy", "method": {"name": "r²SCAN", "program": "dft", "known_error": "On magnetic metals in our tests, it missed measured formation enthalpies by 0.08 eV per atom and volumes by 2% on average. Its competing phases and elements may have used any of our builds. Put on one zero, their energies agreed within 0.13 meV per atom in nine of ten, but about one magnetic run in fifty ended in another state."}, "notes": ["A learned potential took the relaxation's first steps, and DFT finished it. No distortion of lower symmetry was looked for, except any that an order of spins or orbitals brings, so the crystal may be unstable against one.", "The values with spin–orbit coupling rest on a further run, with no atom moved and the spins started along c. All the others leave it out.", "The hull is built from a list of measured and predicted phases of these elements, in the same method. Most of those were relaxed by a learned potential and then loosely by DFT, which in a few left the potential's cell as it was.", "In our tests the cohesive energies of 22 transition metals missed by 0.4 eV per atom on average, and a compound carries its elements' errors in proportion.", "The states at the Fermi level are averaged over about 0.1 eV.", "A label such as Rh1 counts that element's sites, in the structure's order.", "The formation energy is relative to ferromagnetic fcc Co (lower in r²SCAN than its usual form), fcc Rh and fcc Pt.", "Our list of phases has no other structure of this formula, so none was compared.", "r²SCAN puts the magnetic metals Cr, Fe and Co too low in energy beside many of their compounds, so one that has been made can seem unstable, most of all where that element is among its competing phases. In our tests, the formation energies of CoSb, Co₂P, Zr₂Co, HfCo₂, FeGe, FeSi and Cr₃Si lay about 0.1 to 0.2 eV per atom above measured ones, but those of Pt's alloys with Cr or Fe (CrPt₃, FePt, FePt₃ and Fe₃Pt) lay about as far below.", "r²SCAN can give a metal moments that are too large, or that the real one lacks, and can choose the wrong order."], "structure": {"cell": {"a": 11.429, "b": 3.841, "c": 8.592, "beta": 116.05}, "sites": [["Co", "4i", 0.0843, 0, 0.7507], ["Rh", "2a", 0, 0, 0], ["Rh", "4i", 0.1675, 0, 0.5029], ["Rh", "4i", 0.2565, 0, 0.255], ["Pt", "2d", 0, 0.5, 0.5], ["Pt", "4i", 0.3324, 0, -0.0015], ["Pt", "4i", 0.4194, 0, 0.7485]], "relaxed_in": "r²SCAN", "before_relaxation": {"source": "a calculated one from the Alexandria database", "space_group": "C2/m", "cell": {"a": 11.584, "b": 3.855, "c": 8.634, "beta": 116.39}, "sites": [["Co", "4i", 0.0846, 0, 0.7502], ["Rh", "2a", 0, 0, 0], ["Rh", "4i", 0.1669, 0, 0.502], ["Rh", "4i", 0.2557, 0, 0.2536], ["Pt", "2d", 0, 0.5, 0.5], ["Pt", "4i", 0.3332, 0, 0.0006], ["Pt", "4i", 0.4193, 0, 0.7482]]}}, "values": {"formation_energy_eV_per_atom": -0.06, "energy_above_hull_meV_per_atom": 25, "cohesive_energy_eV_per_atom": 5.48, "band_gap_eV": 0.0, "states_at_fermi_level_per_eV_per_atom": 1.08, "unenhanced_sommerfeld_coefficient_mJ_per_K2_per_mol_of_atoms": 2.56, "density_g_per_cm3": 15.76, "volume_Å3_per_atom": 14.12, "magnetic_order": "ferromagnetic", "kind_of_order_is_decided_in_this_method": true, "net_moment_μB_per_formula_unit": 9.07, "formation_energy_with_spin_orbit_eV_per_atom": -0.058, "band_gap_with_spin_orbit_eV": 0.0, "states_at_fermi_level_with_spin_orbit_per_eV_per_atom": 1.09, "dimensions_of_bonding": 3, "is_polar": false, "nearest_neighbours_Å": {"Rh–Pt": 2.65, "Co–Rh": 2.66, "Pt–Pt": 2.67, "Rh–Rh": 2.68, "Co–Pt": 2.69}, "neighbours": {"Co": "5 Rh at 2.66 to 2.74 Å and 7 Pt (2 at 2.69, 1 at 2.70 and 4 at 2.73 Å) [cuboctahedron]", "Rh1": "2 Co at 2.71 Å, 8 Pt (4 at 2.71 and 4 at 2.73 Å) and 2 Rh at 2.78 Å [cuboctahedron]", "Rh2": "5 Rh (2 at 2.68, 2 at 2.71 and 1 at 2.73 Å), 2 Co at 2.69 and 2.74 Å and 5 Pt (2 at 2.70, 1 at 2.72 and 2 at 2.73 Å) [cuboctahedron]", "Rh3": "6 Pt at 2.65 to 2.77 Å, 2 Co at 2.66 Å and 4 Rh (2 at 2.68, 1 at 2.73 and 1 at 2.78 Å) [cuboctahedron]", "Pt1": "6 Rh (2 at 2.65 and 4 at 2.70 Å), 2 Pt at 2.67 Å and 4 Co at 2.73 Å [cuboctahedron]", "Pt2": "3 Co (1 at 2.70 and 2 at 2.73 Å), 4 Pt (2 at 2.70, 1 at 2.71 and 1 at 2.73 Å) and 5 Rh (1 at 2.70, 2 at 2.71 and 2 at 2.74 Å) [cuboctahedron]", "Pt3": "3 Pt (1 at 2.67, 1 at 2.71 and 1 at 2.73 Å), 2 Co at 2.69 Å and 7 Rh (1 at 2.72, 4 at 2.73 and 2 at 2.77 Å) [cuboctahedron]"}, "shortest_distances_of_other_pairs_Å": {"Co–Co": 3.84}, "lowest_mixture_of_other_formulas": [{"formula": "CoPt2", "space_group": "I4/mmm", "share_of_atoms": 0.5, "formation_energy_eV_per_atom": -0.152, "structure_is_from": "Alexandria"}, {"formula": "Rh5Pt", "space_group": "Cmmm", "share_of_atoms": 0.5, "formation_energy_eV_per_atom": -0.017, "structure_is_from": "Alexandria"}], "energy_above_that_mixture_meV_per_atom": 25}, "run_times": {"relaxation_and_ground_state": ["The learned potential PET-OMat, first guess at the structure, which DFT may not use (12 atoms): 11 s on 4 vCPUs (AMD EPYC).", "r²SCAN single point, 2 runs (12 atoms): 19 s (60 k-points, spin-polarised) and 21 s (288 k-points, light settings) on 4 vCPUs (AMD EPYC).", "r²SCAN single point, 17 runs (spin-polarised): from 14 s (12 atoms, 288 k-points, light settings) to 2.1 min (24 atoms, 144 k-points, light settings) on 16 vCPUs, summing to 13 min.", "r²SCAN relaxation, 3 runs (spin-polarised): from 39 s (12 atoms, 240 k-points, 5 steps) to 81 s (24 atoms, 324 k-points, 3 steps) on 16 vCPUs (AMD EPYC), summing to 2.9 min.", "r²SCAN single point with band energies (12 atoms, 525 k-points, bands at 314 k-points, spin-polarised): 71 s on 16 vCPUs (AMD EPYC).", "r²SCAN single point with density of states (12 atoms, 108 k-points, 864-point k-mesh for the density of states, spin-polarised): 31 s on 16 vCPUs (AMD EPYC).", "r²SCAN+SOC single point with density of states (12 atoms, 108 k-points, 864-point k-mesh for the density of states): 4.3 min on 16 vCPUs (Intel Xeon).", "Together these used 5.9 vCPU-hours."]}}